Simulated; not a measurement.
{"formula": "K2SiP2", "space_group": "Ibam", "property": "infrared spectrum", "method": {"name": "r²SCAN+rVV10, from the harmonic vibrations at Γ and the Born charges, with the response to a field in r²SCAN", "program": "dft", "known_error": "In our tests of r²SCAN on 200 measured infrared and Raman lines of 41 crystals, half of the frequencies were within 1.6% and nine in ten within 7%, soft ones worst, but no intensity was compared with a measurement."}, "notes": ["By symmetry, the optical modes are 4Ag + 5B1g + 3B2g + 3B3g, seen in Raman spectra alone; 2B1u + 4B2u + 4B3u, seen in infrared spectra alone; and 2Au, seen in neither.", "Only a few kinds of bond are examined in naming a mode's motion, so it may also stretch others.", "The lines are at their harmonic, transverse frequencies. Stability away from Γ wasn't calculated. Intensities are areas, averaged over directions and for a mole of the formula as it's written. A relative one has the largest as 100, and is null where symmetry forbids the line. Brackets give the direction of the field that is absorbed. Only the main shares of the kinetic energy are given.", "The remaining notes are on the crystal's structure and ground state.", "The gap in r²SCAN+rVV10 is typically 20 to 30% too narrow, by our tests."], "structure": {"cell": {"a": 6.805, "b": 12.898, "c": 6.071}, "sites": [["K", "8j", 0.1603, 0.3536, 0], ["Si", "4a", 0, 0, 0.25], ["P", "8j", 0.1666, 0.0968, 0]], "relaxed_in": "r²SCAN+rVV10", "starting_structure": "a calculated one from the Materials Project"}, "values": {"infrared_active_lines": 10, "strongest_line_cm-1": 415, "its_intensity_km_per_mol": 1203, "total_intensity_km_per_mol": 1824, "highest_polar_longitudinal_frequency_cm-1": 496, "lines": [{"frequency_cm-1": 89, "symmetry": "B3g", "relative_intensity": null, "raman_active": true, "kinetic_energy": "K 99%"}, {"frequency_cm-1": 94, "symmetry": "B3u (∥ a)", "relative_intensity": 1, "raman_active": false, "kinetic_energy": "K 88%"}, {"frequency_cm-1": 101, "symmetry": "B1g", "relative_intensity": null, "raman_active": true, "kinetic_energy": "K 73%, P 27%"}, {"frequency_cm-1": 103, "symmetry": "Ag", "relative_intensity": null, "raman_active": true, "kinetic_energy": "K 79%, P 21%"}, {"frequency_cm-1": 108, "symmetry": "B2u (∥ b)", "relative_intensity": 1, "raman_active": false, "kinetic_energy": "K 86%"}, {"frequency_cm-1": 110, "symmetry": "Au", "relative_intensity": null, "raman_active": false, "kinetic_energy": "K 100%"}, {"frequency_cm-1": 111, "symmetry": "B1u (∥ c)", "relative_intensity": 9, "raman_active": false, "kinetic_energy": "K 53%, P 30%, Si 16%"}, {"frequency_cm-1": 111, "symmetry": "B1g", "relative_intensity": null, "raman_active": true, "kinetic_energy": "P 51%, K 49%"}, {"frequency_cm-1": 119, "symmetry": "B2g", "relative_intensity": null, "raman_active": true, "kinetic_energy": "K 100%"}, {"frequency_cm-1": 135, "symmetry": "B1g", "relative_intensity": null, "raman_active": true, "kinetic_energy": "K 77%, P 23%"}, {"frequency_cm-1": 135, "symmetry": "Ag", "relative_intensity": null, "raman_active": true, "kinetic_energy": "K 75%, P 25%"}, {"frequency_cm-1": 152, "symmetry": "B3u (∥ a)", "relative_intensity": 11, "raman_active": false, "kinetic_energy": "K 60%, P 36%"}, {"frequency_cm-1": 164, "symmetry": "B2u (∥ b)", "relative_intensity": 5, "raman_active": false, "kinetic_energy": "P 52%, K 31%, Si 17%"}, {"frequency_cm-1": 164, "symmetry": "Ag", "relative_intensity": null, "raman_active": true, "kinetic_energy": "P 55%, K 45%"}, {"frequency_cm-1": 177, "symmetry": "B2u (∥ b)", "relative_intensity": 4, "raman_active": false, "kinetic_energy": "P 64%, K 36%"}, {"frequency_cm-1": 203, "symmetry": "B3u (∥ a)", "relative_intensity": 0, "raman_active": false, "kinetic_energy": "P 82%"}, {"frequency_cm-1": 206, "symmetry": "B2g", "relative_intensity": null, "raman_active": true, "kinetic_energy": "P 54%, Si 46%"}, {"frequency_cm-1": 207, "symmetry": "B3g", "relative_intensity": null, "raman_active": true, "kinetic_energy": "P 59%, Si 41%"}, {"frequency_cm-1": 298, "symmetry": "B1g", "relative_intensity": null, "raman_active": true, "kinetic_energy": "P 68%, Si 31%"}, {"frequency_cm-1": 330, "symmetry": "Au", "relative_intensity": null, "raman_active": false, "kinetic_energy": "P 100%"}, {"frequency_cm-1": 373, "symmetry": "Ag", "relative_intensity": null, "raman_active": true, "kinetic_energy": "P 100%", "motion": "stretches Si–P"}, {"frequency_cm-1": 388, "symmetry": "B3g", "relative_intensity": null, "raman_active": true, "kinetic_energy": "Si 59%, P 41%", "motion": "stretches Si–P"}, {"frequency_cm-1": 392, "symmetry": "B2g", "relative_intensity": null, "raman_active": true, "kinetic_energy": "Si 53%, P 46%", "motion": "stretches Si–P"}, {"frequency_cm-1": 415, "symmetry": "B1u (∥ c)", "relative_intensity": 100, "raman_active": false, "kinetic_energy": "Si 67%, P 33%", "motion": "stretches Si–P"}, {"frequency_cm-1": 467, "symmetry": "B3u (∥ a)", "relative_intensity": 9, "raman_active": false, "kinetic_energy": "Si 61%, P 38%", "motion": "stretches Si–P"}, {"frequency_cm-1": 484, "symmetry": "B2u (∥ b)", "relative_intensity": 11, "raman_active": false, "kinetic_energy": "Si 63%, P 37%", "motion": "stretches Si–P"}, {"frequency_cm-1": 489, "symmetry": "B1g", "relative_intensity": null, "raman_active": true, "kinetic_energy": "Si 68%, P 32%", "motion": "stretches Si–P"}]}, "ground_state": {"method": "r²SCAN+rVV10", "program": "dft", "energy_above_hull_meV_per_atom": 0, "magnetic_order": "none"}, "notes_on_the_results": {"notes": ["The Born charges, as means over directions and each element's atoms, are 1.16 for K, 1.89 for Si and −2.10 for P. A line's dipole needn't follow from the mean Born charges, since their principal values run from 0.70 to 4.13 for Si and from −3.22 to −1.05 for P."]}, "run_times": {"this_property": ["r²SCAN+rVV10 finite-difference Γ-point phonons with their ground state (10 atoms, 72 k-points): 29 s on 16 vCPUs (AMD EPYC).", "r²SCAN DFPT permittivity and Born charges with their ground state (10 atoms, 72 k-points, further k-points of its own for the field's response): 10 s on 16 vCPUs (AMD EPYC).", "Together these used 10 vCPU-minutes."]}}